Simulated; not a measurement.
{"formula": "WMo2MnB4", "space_group": "Amm2", "property": "plasma frequency and Fermi velocity", "method": {"name": "r²SCAN", "program": "The DFT code and BoltzTraP2 26.3.1", "known_error": "In our tests on 28 metals, its plasma frequencies missed the measured ones by 13% in the median and were mostly too high, most of all in the magnets Fe and FeSn, at 1.7 and 2.6 times the measured."}, "notes": ["BoltzTraP2 interpolated the bands from 452 irreducible k-points. The sums over the Fermi surface are at 300 K, without spin–orbit coupling. The plasma frequency is Drude's, unscreened. All electrons are taken to have one mean free path λ, which isn't calculated. Correlations that make electrons heavier are left out.", "These are the figures of the magnetic order that is given, and can change much with that order.", "The remaining notes are on the crystal's structure and ground state.", "r²SCAN can give a metal moments that are too large, or that the real one lacks, and can choose the wrong order."], "structure": {"cell": {"a": 6.083, "b": 3.145, "c": 8.334}, "sites": [["W", "2a", 0, 0, 0], ["Mo", "4c", 0.2541, 0, 0.2884], ["Mn", "2b", 0.5, 0, 0.0025], ["B", "2a", 0, 0, 0.7053], ["B", "2b", 0.5, 0, 0.6992], ["B", "4c", 0.2559, 0, 0.5791]], "relaxed_in": "r²SCAN", "starting_structure": "a calculated one, made by putting other elements into a structure from the Materials Project or the Crystallography Open Database and relaxing it with the learned potential PET-OMat"}, "values": {"plasma_frequency_eV": 4.66, "rms_fermi_velocity_1e5_m_per_s": 4.76, "resistivity_times_mean_free_path_1e-16_ohm_m2": 11.4, "lowest_plasma_frequency_eV": 4.41, "highest_plasma_frequency_eV": 4.8, "resistivity_times_mean_free_path_along_best_axis_1e-16_ohm_m2": 10.6, "resistivity_times_mean_free_path_along_worst_axis_1e-16_ohm_m2": 12.8, "spin_polarisation_of_current_percent": -19}, "ground_state": {"method": "r²SCAN", "program": "dft", "energy_above_hull_meV_per_atom": 24, "magnetic_order": "ferromagnetic"}, "notes_on_the_results": {"notes": ["The plasma frequency is 4.80 eV along c, 4.76 along a and 4.41 along b, with a root mean square of 4.66.", "The resistivity times λ is 10.6 × 10⁻¹⁶ Ω m² along a, 10.9 along c and 12.8 along b, with a harmonic mean of 11.4.", "The mean plasma frequency is 2.96 eV for the majority spin and 3.60 eV for the minority spin, which add in squares. In these sums the two spins have 0.17 and 0.19 states per eV and atom, with root-mean-square velocities of 4.41 and 5.05 × 10⁵ m/s. With one relaxation time, the current's spin polarisation is 19%, in favour of the minority spin."]}, "run_times": {"this_property": ["r²SCAN single point with band energies, 3 runs (8 atoms, 1,152 k-points, spin-polarised): from 15 s (bands at 171 k-points) to 31 s (bands at 320 k-points) on 16 vCPUs (AMD EPYC), summing to 70 s.", "BoltzTraP2, band interpolation and Boltzmann transport, 2 runs (8 atoms, 11 bands): 11 s (171 irreducible k-points) and 11 s (452 irreducible k-points) on 4 vCPUs (AMD EPYC).", "Together these used 20 vCPU-minutes."]}}